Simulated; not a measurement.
{"formula": "RhTi2Te4", "space_group": "C2/m", "property": "relaxed structure and formation energy", "method": {"name": "r²SCAN", "program": "dft", "known_error": "On compounds other than oxides and halides in our tests, it missed measured formation enthalpies by 0.06 eV per atom and volumes by 1.6% on average. Its competing phases and elements may have used any of our builds. Put on one zero, their energies agreed within 0.13 meV per atom in nine of ten, but about one magnetic run in fifty ended in another state."}, "notes": ["A learned potential took the relaxation's first steps, and DFT finished it. No distortion of lower symmetry was looked for, except any that an order of spins or orbitals brings, so the crystal may be unstable against one.", "The values with spin–orbit coupling rest on a further run, with no atom moved and the spins started along c. All the others leave it out.", "The hull is built from a list of measured and predicted phases of these elements, in the same method. Most of those were relaxed by a learned potential and then loosely by DFT, which in a few left the potential's cell as it was.", "In our tests the cohesive energies of 22 transition metals missed by 0.4 eV per atom on average, and a compound carries its elements' errors in proportion.", "The states at the Fermi level are averaged over about 0.1 eV.", "A label such as Te1 counts that element's sites, in the structure's order.", "The formation energy is relative to fcc Rh, ω-Ti (lower in r²SCAN than its usual form) and trigonal Te.", "Our list of phases has no other structure of this formula, so none was compared."], "caution": "Some of these results are doubtful; see the notes after them.", "structure": {"cell": {"a": 14.064, "b": 3.887, "c": 6.796, "beta": 117.07}, "sites": [["Rh", "2a", 0, 0, 0], ["Ti", "4i", 0.2543, 0, 0.2862], ["Te", "4i", 0.1085, 0, 0.4469], ["Te", "4i", 0.3709, 0, 0.0306]], "relaxed_in": "r²SCAN", "before_relaxation": {"source": "a calculated one from the Open Quantum Materials Database", "space_group": "C2/m", "cell": {"a": 14.093, "b": 3.868, "c": 6.695, "beta": 116.54}, "sites": [["Rh", "2a", 0, 0, 0], ["Ti", "4i", 0.2519, 0, 0.2772], ["Te", "4i", 0.1104, 0, 0.4545], ["Te", "4i", 0.3724, 0, 0.0355]]}}, "values": {"formation_energy_eV_per_atom": -0.712, "energy_above_hull_meV_per_atom": 59, "cohesive_energy_eV_per_atom": 4.12, "band_gap_eV": 0.0, "states_at_fermi_level_per_eV_per_atom": 0.47, "unenhanced_sommerfeld_coefficient_mJ_per_K2_per_mol_of_atoms": 1.12, "density_g_per_cm3": 7.12, "volume_Å3_per_atom": 23.63, "magnetic_order": "antiferromagnetic", "kind_of_order_is_decided_in_this_method": true, "net_moment_μB_per_formula_unit": 0.0, "formation_energy_with_spin_orbit_eV_per_atom": -0.703, "band_gap_with_spin_orbit_eV": 0.0, "states_at_fermi_level_with_spin_orbit_per_eV_per_atom": 0.47, "dimensions_of_bonding": 3, "is_polar": false, "nearest_neighbours_Å": {"Rh–Te": 2.71, "Ti–Te": 2.73}, "neighbours": {"Rh": "6 Te (2 at 2.71 and 4 at 2.73 Å) and 2 Ti at 3.20 Å [RhTe₆ octahedron]", "Ti": "6 Te at 2.73 to 2.88 Å and 1 Rh at 3.20 Å [TiTe₆ octahedron, angles 83 to 99°]", "Te1": "1 Rh at 2.71 Å and 3 Ti (1 at 2.73 and 2 at 2.76 Å)", "Te2": "2 Rh at 2.73 Å and 3 Ti (2 at 2.84 and 1 at 2.88 Å)"}, "shortest_distances_of_other_pairs_Å": {"Ti–Ti": 3.54, "Rh–Rh": 3.89}, "lowest_mixture_of_other_formulas": [{"formula": "TiTe2", "space_group": "P-3m1", "share_of_atoms": 0.696, "formation_energy_eV_per_atom": -0.826, "structure_is_from": "the Materials Project"}, {"formula": "RhTe2", "space_group": "C2/m", "share_of_atoms": 0.161, "formation_energy_eV_per_atom": -0.469, "structure_is_by_analogy": true}, {"formula": "Ti3Rh5", "space_group": "Pbam", "share_of_atoms": 0.143, "formation_energy_eV_per_atom": -0.838, "structure_is_from": "the Materials Project"}], "energy_above_that_mixture_meV_per_atom": 59}, "notes_on_the_results": {"notes": ["Through its 6 Te, Rh shares faces with 2 Ti, edges with 2 Rh, and corners with 12 Ti. Through its 6 Te, Ti shares a face with 1 Rh, edges with 6 Ti, and corners with 6 Rh.", "The RhTe₂ in the mixture lies 37 meV per atom below a measured form, which is in space group Pa-3 (COD 4124648).", "Only some starts reach its moments, and DFT often gives such a metal moments that the real one lacks, so this one's may not be real."]}, "run_times": {"relaxation_and_ground_state": ["The learned potential PET-MAD, first guess at the structure, which DFT may not use (7 atoms): 11 s on 4 vCPUs (Intel Xeon).", "r²SCAN single point, 5 runs (7 atoms): from 12 s (60 k-points, spin-polarised) to 17 s (360 k-points, light settings) on 4 vCPUs (AMD EPYC), summing to 70 s.", "r²SCAN single point, 26 runs: from 9 s (7 atoms, 288 k-points, spin-polarised, light settings) to 46 s (14 atoms, 150 k-points, spin-polarised, light settings) on 16 vCPUs (AMD EPYC), summing to 9.8 min.", "r²SCAN relaxation, 4 runs: from 14 s (7 atoms, 240 k-points, 6 steps) to 41 s (14 atoms, 144 k-points, spin-polarised, 6 steps) on 16 vCPUs (AMD EPYC), summing to 1.8 min.", "r²SCAN single point with band energies (14 atoms, 320 k-points, bands at 232 k-points, spin-polarised): 85 s on 16 vCPUs (AMD EPYC).", "r²SCAN single point with density of states (14 atoms, 64 k-points, 512-point k-mesh for the density of states, spin-polarised): 33 s on 16 vCPUs (AMD EPYC).", "r²SCAN+SOC single point with density of states (14 atoms, 64 k-points, 512-point k-mesh for the density of states): 1.7 min on 16 vCPUs (AMD EPYC).", "Together these used 4.1 vCPU-hours."]}}